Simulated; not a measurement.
{"formula": "CsLiNpCl6", "space_group": "P-31c", "property": "relaxed structure and formation energy", "method": {"name": "r²SCAN+rVV10", "program": "dft", "known_error": "On compounds of Pa to Cm in our tests, with or without rVV10, it missed over 50 measured formation enthalpies by 0.07 to 0.08 eV per atom and 147 volumes by 2.2% on average."}, "notes": ["A learned potential took the relaxation's first steps, and DFT finished it. No distortion of lower symmetry was looked for, except any that an order of spins or orbitals brings, so the crystal may be unstable against one.", "The values with spin–orbit coupling rest on a further run, with no atom moved and the spins started along c. All the others leave it out. With Pa to Cm we haven't tested the coupling's effect on the formation energy against measurement, and it can differ much between functionals and between programs.", "The hull is built from a list of measured and predicted phases of these elements, in the same method. Most of those were relaxed by a learned potential and then loosely by DFT, which in a few left the potential's cell as it was.", "In our tests the cohesive energies of Th to Cm missed by up to 1 eV per atom.", "The formation energy is relative to bcc Cs, bcc Li, α-Np and Cl₂ molecules.", "Our list of phases has no other structure of this formula, so none was compared.", "A partly filled 5f shell has several states in r²SCAN, and a calculation can end in one that is up to 0.1 eV per atom above the lowest, with another gap and another ranking of the magnetic orders.", "The moments on neptunium are the spins alone, without the orbital moment, which opposes the spin and is usually as large or larger. The real moments on neptunium, and their order, may be quite different, or they may vanish.", "Neptunium has no stable isotope, so this crystal is radioactive.", "With spin–orbit coupling a gap in r²SCAN+rVV10 is usually too narrow, so it needn't be nearer the real one than the gap without.", "r²SCAN+rVV10 can choose the wrong magnetic order, or give one to a crystal that really has none."], "caution": "Some of these results are doubtful; see the notes after them.", "values": {"formation_energy_eV_per_atom": -2.246, "energy_above_hull_meV_per_atom": 37, "cohesive_energy_eV_per_atom": 3.93, "band_gap_eV": 1.89, "gap_is_direct": false, "least_direct_gap_eV": 1.9, "density_g_per_cm3": 3.27, "volume_Å3_per_atom": 33.31, "magnetic_order": "ferromagnetic", "kind_of_order_is_decided_in_this_method": false, "net_moment_μB_per_formula_unit": 3.0, "formation_energy_with_spin_orbit_eV_per_atom": -2.243, "band_gap_with_spin_orbit_eV": 1.63, "dimensions_of_bonding": 3, "is_polar": false, "nearest_neighbours_Å": {"Li–Cl": 2.57, "Np–Cl": 2.61, "Cs–Cl": 3.43}, "neighbours": {"Cs": "6 Cl at 3.43 Å [CsCl₆ octahedron, angles 76 to 104°]", "Li": "6 Cl at 2.57 Å [LiCl₆ octahedron, angles 85 to 96°]", "Np": "6 Cl at 2.61 Å [NpCl₆ octahedron, angles 83 to 96°]", "Cl": "1 Li at 2.57 Å, 1 Np at 2.61 Å and 1 Cs at 3.43 Å"}, "shortest_distances_of_other_pairs_Å": {"Li–Np": 3.85}, "lowest_mixture_of_other_formulas": [{"formula": "Cs2NpCl6", "space_group": "P-3m1", "share_of_atoms": 0.5, "formation_energy_eV_per_atom": -2.399, "structure_is_by_analogy": true}, {"formula": "Li2NpCl6", "space_group": "P-31m", "share_of_atoms": 0.5, "formation_energy_eV_per_atom": -2.167, "structure_is_by_analogy": true}], "energy_above_that_mixture_meV_per_atom": 37}, "structure": {"cell": {"a": 6.663, "c": 15.593}, "sites": [["Cs", "2b", 0, 0, 0], ["Li", "2c", "1/3", "2/3", 0.25], ["Np", "2d", "2/3", "1/3", 0.25], ["Cl", "12i", -0.0044, 0.3634, 0.6546]], "relaxed_in": "r²SCAN+rVV10", "before_relaxation": {"source": "a calculated one from the Alexandria database", "space_group": "P-31c", "cell": {"a": 6.861, "c": 15.648}, "sites": [["Cs", "2b", 0, 0, 0], ["Li", "2c", "1/3", "2/3", 0.25], ["Np", "2d", "2/3", "1/3", 0.25], ["Cl", "12i", 0.0015, 0.3747, 0.6544]]}}, "notes_on_the_results": {"notes": ["The lowest orders that were compared lie within 1 meV per magnetic atom of each other, so in this method the crystal would order only below about 10 K, if at all, unless other pairs of spins couple more strongly.", "Through its 6 Cl, Li shares edges with 3 Np. Through its 6 Cl, Np shares edges with 3 Li. That count leaves out Cs.", "The magnetic order is undecided, since the lowest states are too close to rank with confidence.", "The band gap is indirect, from Γ to M. Both edges of the gap belong to the majority spin. The least direct gap within one spin lies at M. r²SCAN puts the filled 5f levels of neptunium too high and the empty ones too low, so the real gap may be much wider than r²SCAN's, as it was by 1.5 to 2 eV in our tests of three dioxides."]}, "run_times": {"relaxation_and_ground_state": ["The learned potential PET-OMat, first guess at the structure, which DFT may not use (18 atoms): 11 s on 4 vCPUs (AMD EPYC).", "r²SCAN+rVV10 single point, 8 runs (spin-polarised): from 18 s (18 atoms, 32 k-points, light settings) to 86 s (18 atoms, 75 k-points) on 16 vCPUs, summing to 5.8 min.", "r²SCAN+rVV10 single point, 4 runs (18 atoms, light settings): from 36 s to 79 s (both of those: 12 k-points, spin-polarised) on 4 vCPUs (Intel Xeon), summing to 3.6 min.", "r²SCAN+rVV10 relaxation (18 atoms, 32 k-points, spin-polarised, 7 steps): 2.2 min on 16 vCPUs (Intel Xeon).", "r²SCAN+rVV10 single point with band energies, 3 runs (18 atoms, spin-polarised): from 30 s (12 k-points, bands at 12 k-points) to 53 s (75 k-points, bands at 20 k-points) on 16 vCPUs, summing to 2.2 min.", "r²SCAN+rVV10+SOC single point with band energies, 2 runs (18 atoms, 12 k-points): 3.8 min (bands at 12 k-points) and 12 min (with a search for the band edges over many further k-points) on 16 vCPUs (Intel Xeon).", "Together these used 7.3 vCPU-hours."]}}